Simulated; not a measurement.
{"formula": "BiAlBr6", "space_group": "P-1", "property": "phonon spectrum", "method": {"name": "harmonic phonons by finite displacements in r²SCAN+rVV10", "program": "The DFT code for the forces and phonopy 4.13 for the interpolation, with our own scripts for the force constants and sums", "known_error": "In our tests of r²SCAN on insulators without moments, the highest optical frequency at Γ, without any longitudinal shift, was typically 1.3% from the measured one (91 crystals) and the entropy at 298 K 1.2% (62), with nine in ten within about 6 and 4%, but one soft polar mode was 30% too low."}, "notes": ["The force constants are from frozen waves at 8 distinct wavevectors, on a superlattice that is at least 15 Å across.", "The LO–TO splitting is from Born charges and ε∞ found by perturbation theory with r²SCAN.", "The optical frequencies at Γ are without the shift of the longitudinal modes.", "The sums over the modes are given whether or not the crystal survives to each temperature, and leave out anharmonicity and thermal expansion.", "An instability between the calculated wavevectors could be missed, as could a weak one to a uniform strain.", "The Debye temperature is that of a Debye spectrum with the same mean frequency, and can lie far from the usual one, which rests on the sound waves.", "The dispersion's lines are in the reciprocal axes of the conventional cell, and run from Γ up to the wave that doubles the primitive cell. A point with * is interpolated, which is least sure for the lowest branches, and can make a real mode imaginary. At ζ = 0 the longitudinal modes have their shift for that direction.", "Wavevectors q are in the reciprocal axes of the conventional cell.", "The vibrations are calculated without spin–orbit coupling, which can shift them with such heavy atoms.", "The remaining notes are on the crystal's structure and ground state.", "Without spin–orbit coupling, the gap in r²SCAN+rVV10 of a compound of Pb, Bi or Po can be far wider than the real one, as it is in PbTe and Bi₂Te₃.", "With spin–orbit coupling a gap in r²SCAN+rVV10 is usually too narrow, so it needn't be nearer the real one than the gap without."], "values": {"has_imaginary_modes": false, "highest_frequency_cm-1": 442, "optical_frequencies_at_gamma_cm-1": [27, 28, 38, 40, 41, 46, 48, 50, 52, 57, 57, 60, 66, 66, 67, 68, 70, 74, 78, 86, 88, 89, 92, 96, 102, 108, 109, 113, 115, 126, 130, 131, 141, 153, 161, 206, 206, 210, 211, 372, 373, 377, 378, 425, 426], "highest_longitudinal_frequency_at_gamma_cm-1": 442, "frequencies_at_zone_boundary_cm-1": {"q = (1/2, 0, 0)": [15, 17, 28, 28, 34, 37, 43, 44, 45, 48, 50, 52, 54, 57, 59, 61, 65, 68, 69, 75, 75, 81, 83, 88, 90, 93, 98, 98, 107, 110, 114, 114, 128, 130, 132, 145, 156, 161, 208, 209, 211, 211, 372, 373, 379, 381, 425, 426], "q = (0, 1/2, 1/2)": [16, 26, 28, 35, 37, 38, 39, 42, 42, 46, 49, 52, 55, 60, 61, 61, 67, 70, 71, 74, 75, 76, 83, 86, 88, 95, 98, 100, 109, 112, 112, 116, 128, 129, 129, 141, 155, 163, 206, 208, 209, 216, 372, 373, 385, 385, 420, 435], "q = (0, 0, 1/2)": [18, 19, 24, 27, 34, 34, 42, 45, 48, 48, 53, 53, 56, 59, 61, 62, 66, 66, 68, 72, 72, 78, 88, 89, 89, 93, 103, 104, 111, 111, 116, 120, 125, 126, 132, 148, 155, 162, 206, 207, 211, 212, 372, 374, 378, 384, 426, 437], "q = (1/2, 0, 1/2)": [22, 24, 29, 32, 36, 37, 40, 43, 45, 48, 50, 52, 52, 57, 60, 63, 65, 68, 69, 72, 77, 81, 84, 86, 91, 92, 102, 105, 111, 111, 115, 116, 119, 126, 132, 146, 153, 161, 208, 208, 210, 213, 372, 376, 377, 386, 425, 426], "q = (0, 1/2, 0)": [24, 25, 29, 31, 35, 38, 41, 44, 44, 50, 51, 53, 55, 60, 62, 64, 66, 69, 71, 73, 75, 77, 81, 86, 87, 89, 105, 105, 110, 112, 113, 116, 123, 127, 131, 142, 158, 162, 207, 208, 210, 213, 371, 372, 377, 401, 420, 428], "q = (1/2, 1/2, 0)": [24, 26, 31, 36, 37, 37, 40, 43, 45, 49, 51, 52, 56, 58, 61, 64, 65, 67, 71, 74, 74, 78, 81, 87, 90, 91, 102, 103, 112, 113, 114, 114, 122, 125, 131, 142, 156, 162, 207, 208, 209, 210, 374, 375, 376, 386, 421, 431], "q = (1/2, 1/2, 1/2)": [24, 25, 29, 33, 33, 38, 39, 41, 47, 48, 48, 52, 58, 61, 62, 64, 65, 67, 70, 72, 77, 77, 85, 85, 91, 93, 97, 97, 110, 111, 113, 115, 128, 128, 130, 142, 154, 162, 207, 207, 209, 211, 373, 374, 376, 390, 420, 430]}, "dispersion_cm-1": {"(ζ, 0, 0)": {"ζ = 0": [0, 0, 0, 27, 28, 38, 40, 41, 46, 48, 50, 52, 57, 57, 60, 66, 66, 67, 68, 72, 74, 78, 86, 88, 89, 92, 97, 102, 108, 109, 113, 115, 126, 131, 132, 145, 157, 161, 206, 208, 211, 212, 372, 375, 377, 379, 426, 430], "ζ = 1/4*": [11, 12, 22, 27, 29, 37, 42, 42, 46, 48, 49, 53, 55, 57, 60, 62, 66, 67, 71, 73, 74, 79, 85, 88, 90, 92, 97, 100, 107, 110, 113, 115, 127, 131, 132, 145, 156, 161, 207, 208, 211, 212, 371, 374, 379, 380, 425, 429], "ζ = 1/2": [15, 17, 28, 28, 34, 37, 43, 44, 45, 48, 50, 52, 54, 57, 59, 61, 65, 68, 69, 75, 75, 81, 83, 88, 90, 93, 98, 98, 107, 110, 114, 114, 128, 130, 132, 145, 156, 161, 208, 209, 211, 211, 372, 373, 379, 381, 425, 426]}, "(0, ζ, 0)": {"ζ = 0": [0, 0, 0, 27, 29, 38, 40, 41, 46, 48, 52, 54, 57, 59, 60, 66, 66, 68, 68, 70, 74, 78, 86, 88, 92, 92, 102, 103, 108, 109, 113, 116, 126, 130, 131, 144, 161, 162, 206, 208, 211, 214, 372, 373, 377, 401, 426, 426], "ζ = 1/4*": [13, 17, 25, 28, 32, 37, 39, 43, 47, 49, 50, 55, 56, 59, 63, 64, 66, 66, 70, 72, 75, 76, 84, 87, 89, 91, 103, 104, 109, 109, 114, 116, 125, 129, 131, 143, 160, 162, 207, 207, 211, 214, 371, 373, 377, 401, 422, 428], "ζ = 1/2": [24, 25, 29, 31, 35, 38, 41, 44, 44, 50, 51, 53, 55, 60, 62, 64, 66, 69, 71, 73, 75, 77, 81, 86, 87, 89, 105, 105, 110, 112, 113, 116, 123, 127, 131, 142, 158, 162, 207, 208, 210, 213, 371, 372, 377, 401, 420, 428]}, "(0, 0, ζ)": {"ζ = 0": [0, 0, 0, 27, 28, 38, 41, 41, 46, 48, 52, 52, 57, 59, 63, 66, 67, 68, 68, 73, 74, 78, 88, 88, 89, 92, 102, 105, 108, 112, 113, 119, 126, 130, 131, 152, 155, 161, 206, 207, 211, 211, 372, 377, 377, 385, 426, 438], "ζ = 1/4*": [10, 13, 22, 26, 32, 34, 41, 43, 46, 50, 51, 53, 57, 59, 61, 63, 66, 67, 70, 72, 74, 78, 88, 88, 90, 92, 103, 104, 109, 112, 115, 120, 125, 129, 131, 150, 155, 162, 206, 207, 211, 211, 372, 375, 378, 385, 426, 438], "ζ = 1/2": [18, 19, 24, 27, 34, 34, 42, 45, 48, 48, 53, 53, 56, 59, 61, 62, 66, 66, 68, 72, 72, 78, 88, 89, 89, 93, 103, 104, 111, 111, 116, 120, 125, 126, 132, 148, 155, 162, 206, 207, 211, 212, 372, 374, 378, 384, 426, 437]}}, "density_of_states": {"bin_width_cm-1": 25, "percent_of_modes": [4, 18, 21, 13, 12, 7, 4, 0, 8, 0, 0, 0, 0, 0, 4, 5, 2, 2]}, "mean_frequency_cm-1": 128, "mean_frequency_by_element_cm-1": {"Bi": 77, "Al": 338, "Br": 102}, "debye_temperature_of_the_mean_frequency_K": 246, "widest_gap_cm-1": 151, "branch_groups": [{"branches": 35, "range_cm-1": [0, 133], "kinetic_energy_percent": {"Br": 83, "Bi": 14}}, {"branches": 3, "range_cm-1": [141, 167], "kinetic_energy_percent": {"Br": 79, "Bi": 20}}, {"branches": 4, "range_cm-1": [204, 219], "kinetic_energy_percent": {"Br": 87, "Bi": 12}}, {"branches": 4, "range_cm-1": [370, 402], "kinetic_energy_percent": {"Al": 81, "Br": 18}}, {"branches": 2, "range_cm-1": [420, 442], "kinetic_energy_percent": {"Al": 83, "Br": 17}}], "zero_point_energy_meV_per_atom": 23.9, "vibrational_free_energy_meV_per_atom": {"50 K": 22, "100 K": 13, "200 K": -18, "298 K": -59, "600 K": -231, "1000 K": -519}, "vibrational_entropy_J_per_K_mol_atoms": {"50 K": 10.5, "100 K": 21.8, "200 K": 36.3, "298 K": 45.5, "600 K": 62.5, "1000 K": 75.1}, "isochoric_heat_capacity_J_per_K_mol_atoms": {"50 K": 13.3, "100 K": 18.9, "200 K": 22.5, "298 K": 23.7, "600 K": 24.6, "1000 K": 24.8}, "isochoric_specific_heat_at_298_K_J_per_g_K": 0.265, "mean_on_site_force_constant_N_per_m": {"Bi": 114, "Al": 206, "Br": 74}, "rms_displacement_along_one_axis_at_298_K_Å": {"Bi": 0.154, "Al": 0.154, "Br": 0.179}, "rms_displacement_along_one_axis_at_0_K_Å": {"Bi": 0.041, "Al": 0.057, "Br": 0.056}, "rms_displacement_by_axis_at_298_K_Å": {"Bi": {"a": 0.158, "b": 0.156, "c": 0.154}, "Al": {"a": 0.168, "b": 0.151, "c": 0.145}, "Br": {"a": 0.179, "b": 0.184, "c": 0.181}}}, "structure": {"cell": {"a": 7.604, "b": 7.715, "c": 9.662, "alpha": 103.99, "beta": 102.38, "gamma": 100.58}, "sites": [["Bi", "2i", 0.0196, 0.1968, 0.2075], ["Al", "2i", 0.2253, 0.3198, 0.6563], ["Br", "2i", 0.0869, 0.7588, 0.4597], ["Br", "2i", 0.2033, 0.9328, 0.0936], ["Br", "2i", 0.2102, 0.469, 0.1444], ["Br", "2i", 0.3194, 0.6314, 0.7926], ["Br", "2i", 0.3186, 0.1559, 0.8154], ["Br", "2i", 0.3672, 0.2589, 0.464]], "relaxed_in": "r²SCAN+rVV10", "starting_structure": "a measured one from the Crystallography Open Database"}, "ground_state": {"method": "r²SCAN+rVV10", "program": "dft", "energy_above_hull_meV_per_atom": 1, "magnetic_order": "none"}, "notes_on_the_results": {"notes": ["The zone's boundary is listed only where a wave doubles the cell. The softest mode there has 70% of its kinetic energy on Br and 26% on Bi. Br moves furthest."]}, "run_times": {"this_property": ["r²SCAN+rVV10 single point, 217 runs: from 8 s (16 atoms, 48 k-points) to 31 s (32 atoms, 24 k-points) on 16 vCPUs (AMD EPYC), summing to 74 min.", "r²SCAN DFPT permittivity and Born charges with their ground state (16 atoms, 18 k-points, further k-points of its own for the field's response): 40 s on 16 vCPUs (AMD EPYC).", "phonopy, phonon spectrum and thermal properties from given force constants (16 atoms): 5 s on 4 vCPUs (AMD EPYC).", "phonopy, phonon density of states from given force constants (16 atoms): 3 s on 4 vCPUs (AMD EPYC).", "phonopy, phonon dispersion from given force constants (16 atoms): 2 s on 4 vCPUs (AMD EPYC).", "Together these used 20 vCPU-hours."]}}